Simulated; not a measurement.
{"formula": "SrBi2O6", "space_group": "P-31m", "property": "point defect", "of": {"defect": "Cl on O's site"}, "method": {"name": "HSE06 supercell at one k-point, with the atoms held where r²SCAN left them after a search in PBEsol, and corrected for its size", "program": "VASP 6.6.1, with our DFT code for the band gap and the permittivities, and pydefect 0.10.1 for the correction", "known_error": "Twenty donors' levels were 0.13 eV from measured ones on average, but the eight deeper than 0.1 eV were 0.3 off and the worst 1.2."}, "notes": ["Charges from +1 to −1 were calculated, in a supercell of 54 atoms whose images lie 9.6 Å apart. There, at one mean-value k-point, away from Γ, VASP relaxed nine defect structures with PBEsol, and then, with r²SCAN, the best at each charge that the defect held. A relaxation stops, often at its first step in the second functional, once it is predicted to gain under 4 meV more in the first or 8 meV in the second, and that gain is counted. One that runs out of steps may have up to 50 meV left. The size correction (after Kumagai and Oba) uses a static permittivity of 7.7 to 12.4 by axis.", "Only the nearest neighbours are listed, so longer bonds may be left out.", "The remaining notes are on the crystal's structure and ground state.", "The gap in r²SCAN is typically 20 to 30% too narrow, by our tests."], "caution": "Some of these results are doubtful; see the notes after them.", "structure": {"cell": {"a": 5.571, "c": 5.369}, "sites": [["Sr", "1a", 0, 0, 0], ["Bi", "2d", "1/3", "2/3", 0.5], ["O", "6k", 0.3706, 0, 0.2831]], "relaxed_in": "r²SCAN", "starting_structure": "a measured one from the Crystallography Open Database"}, "values": {"host_band_gap_eV": 2.77, "stable_charges": [1, -1], "further_charges_may_be_stable": true, "transition_levels": [{"charges": "+1/-1", "above_valence_band_eV": 2.75, "below_conduction_band_eV": 0.02}]}, "ground_state": {"method": "r²SCAN", "program": "our DFT code", "energy_above_hull_meV_per_atom": 21, "magnetic_order": "none"}, "notes_on_the_results": {"notes": ["VASP then ran HSE06 on three of the defect's structures and on the perfect cell, with the atoms held. Those are the states that were stable in r²SCAN or might become so, and the hybrid hasn't tested any other charge. The valence-band top is the perfect cell's highest level, moved by r²SCAN's step from its k-point to the true top, and the gap of 2.8 eV is HSE06's by our DFT code. These values leave out spin–orbit coupling, which widens the ground state's gap by 0.04 eV.", "As the Fermi level rises through the gap, the defect's charge goes from +1 to −1. (+1/−1) lies 2.75 eV above the valence-band top and 0.02 eV below the conduction-band bottom. It takes more than one electron at once, but there the charge 0 lies 0.00 eV higher, so near that a negative U isn't shown.", "Counting from the valence-band top, the study from r²SCAN's energies, in the same gap, has (+1/0) not settled.", "At a charge of +1, it has 2 Bi at 2.62 Å, 2 Sr at 2.86 to 3.49 Å and 6 O at 2.89 to 3.19 Å, where O had 2 Bi at 2.11 Å, 1 Sr at 2.56 Å and 5 O at 2.74 to 3.05 Å, and lies 0.6 Å off the site. At a charge of −1, it has 2 Bi at 2.65 to 2.88 Å, 2 Sr at 2.83 to 3.38 Å and 4 O at 2.85 to 3.06 Å, where O had 2 Bi at 2.11 Å, 1 Sr at 2.56 Å and 2 O at 3.05 Å, and lies 0.8 Å off the site.", "At a charge of −1 the extra electrons spread widely from each of the search's usual starting structures that settled in PBEsol, whose conduction band lies too low. So four distorted starting structures were relaxed again at a k-point where that band lies 0.57 eV higher. The lowest structure that kept those electrons localised was relaxed in r²SCAN at the usual k-point, and kept them there too.", "The level (+1/−1) lies so near the conduction-band bottom that the charge −1 may not be stable. In such a compound of Bi, HSE06's gap may be too wide as well as too narrow, and the levels' depths err with it.", "The remaining notes are on the crystal's structure and ground state.", "Learned potentials relaxed some other structures of this formula and put them higher, and DFT didn't calculate them, so one may still be lower."]}, "run_times": {"this_property": ["Our DFT code, r²SCAN single point (9 atoms, 80 k-points): 3 s on 4 vCPUs (AMD EPYC 9R45).", "Our DFT code, HSE06 single point with band energies (9 atoms, 80 k-points, bands at 1 k-point): 21 s on 16 vCPUs (AMD EPYC).", "Our DFT code, r²SCAN single point with band energies (9 atoms, 150 k-points, bands at 4 k-points): 7 s on 4 vCPUs (AMD EPYC).", "Our DFT code, r²SCAN DFPT Γ-point phonons, permittivity and Born charges with their ground state (9 atoms, 5×5×5 k-mesh, further k-points of its own for the field's response): 19 s on 16 vCPUs (AMD EPYC).", "pydefect, finite-size charge corrections, 14 runs: 2 to 3 s each on 4 vCPUs, summing to 33 s.", "Its runs, timed or not, include those on the perfect crystal, and the semilocal search for the defect's structures."]}}